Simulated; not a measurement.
{"formula": "Ti2NbZn2", "space_group": "P-1", "property": "relaxed structure and formation energy", "method": {"name": "r²SCAN", "program": "dft", "known_error": "On alloys and other crystals with few anions or none in our tests, it missed measured formation enthalpies by 0.05 eV per atom and volumes by 1.5% on average. Its competing phases and elements may have used any of our builds. Put on one zero, their energies agreed within 0.13 meV per atom in nine of ten, but about one magnetic run in fifty ended in another state."}, "notes": ["A learned potential took the relaxation's first steps, and DFT finished it. No distortion of lower symmetry was looked for, except any that an order of spins or orbitals brings, so the crystal may be unstable against one.", "The hull is built from a list of measured and predicted phases of these elements, in the same method. Most of those were relaxed by a learned potential and then loosely by DFT, which in a few left the potential's cell as it was.", "In our tests the cohesive energies of 22 transition metals missed by 0.4 eV per atom on average, and a compound carries its elements' errors in proportion.", "The states at the Fermi level are averaged over about 0.1 eV.", "A label such as Ti1 counts that element's sites, in the structure's order.", "The formation energy is relative to ω-Ti (lower in r²SCAN than its usual form), bcc Nb and hcp Zn.", "Our list of phases has no other structure of this formula, so none was compared."], "values": {"formation_energy_eV_per_atom": -0.095, "energy_above_hull_meV_per_atom": 115, "cohesive_energy_eV_per_atom": 3.84, "band_gap_eV": 0.0, "states_at_fermi_level_per_eV_per_atom": 0.78, "unenhanced_sommerfeld_coefficient_mJ_per_K2_per_mol_of_atoms": 1.83, "density_g_per_cm3": 6.66, "volume_Å3_per_atom": 15.92, "magnetic_order": "none", "dimensions_of_bonding": 3, "is_polar": false, "nearest_neighbours_Å": {"Zn–Zn": 2.52, "Ti–Zn": 2.69, "Nb–Zn": 2.76}, "neighbours": {"Ti1": "6 Zn at 2.73 to 2.94 Å, 3 Nb (1 at 2.79, 1 at 2.80 and 1 at 2.84 Å) and 3 Ti (1 at 2.84, 1 at 2.91 and 1 at 2.98 Å) [anticuboctahedron]", "Ti2": "6 Zn at 2.69 to 3.01 Å, 3 Ti (1 at 2.78, 1 at 2.91 and 1 at 2.98 Å) and 3 Nb (1 at 2.80, 1 at 2.92 and 1 at 2.97 Å) [anticuboctahedron]", "Nb": "6 Zn at 2.76 to 3.02 Å and 6 Ti at 2.79 to 2.97 Å [anticuboctahedron]", "Zn1": "3 Zn (1 at 2.55, 1 at 3.05 and 1 at 3.07 Å), 6 Ti at 2.69 to 2.89 Å and 3 Nb (1 at 2.76, 1 at 2.82 and 1 at 3.02 Å) [anticuboctahedron]", "Zn2": "3 Zn (1 at 2.52, 1 at 2.98 and 1 at 3.05 Å), 6 Ti at 2.74 to 3.01 Å and 3 Nb (2 at 2.77 and 1 at 2.89 Å) [anticuboctahedron]"}, "lowest_mixture_of_other_formulas": [{"formula": "TiZn", "space_group": "P4/mmm", "share_of_atoms": 0.8, "formation_energy_eV_per_atom": -0.263, "structure_is_by_analogy": true}, {"formula": "Nb", "share_of_atoms": 0.2}], "energy_above_that_mixture_meV_per_atom": 115}, "structure": {"cell": {"a": 4.836, "b": 5.268, "c": 7.415, "alpha": 107.33, "beta": 92.28, "gamma": 115.79}, "sites": [["Ti", "2i", 0.0034, 0.3787, 0.1466], ["Ti", "2i", 0.3677, 0.3607, 0.6298], ["Nb", "2i", 0.2049, 0.9936, 0.2415], ["Zn", "2i", 0.2048, 0.7745, 0.545], ["Zn", "2i", 0.4261, 0.2249, 0.9561]], "relaxed_in": "r²SCAN", "before_relaxation": {"source": "a calculated one from the Alexandria database", "space_group": "P-1", "cell": {"a": 4.911, "b": 5.327, "c": 7.427, "alpha": 108.02, "beta": 91.95, "gamma": 116.28}, "sites": [["Ti", "2i", 0.0095, 0.3827, 0.1462], ["Ti", "2i", 0.3641, 0.3663, 0.6303], ["Nb", "2i", 0.2004, 0.9951, 0.2419], ["Zn", "2i", 0.2109, 0.7799, 0.5467], ["Zn", "2i", 0.4282, 0.2212, 0.9542]]}}, "notes_on_the_results": {"notes": ["No lower state came from starting with parallel or opposed spins. The first, coarse run had moments, which died in the relaxation."]}, "run_times": {"relaxation_and_ground_state": ["The learned potential PET-MAD, first guess at the structure, which DFT may not use (10 atoms): 10 s on 4 vCPUs (AMD EPYC).", "r²SCAN single point (10 atoms, 75 k-points, spin-polarised): 42 s on 4 vCPUs (Intel Xeon).", "r²SCAN single point, 11 runs: from 5 s (10 atoms, 224 k-points, light settings) to 67 s (10 atoms, 224 k-points, spin-polarised, light settings) on 16 vCPUs, summing to 5.2 min.", "r²SCAN relaxation, 2 runs (10 atoms, 280 k-points, spin-polarised, 8 steps): 47 to 74 s each on 16 vCPUs.", "r²SCAN single point with band energies (10 atoms, 320 k-points, bands at 706 k-points): 25 s on 16 vCPUs (Intel Xeon).", "Together these used 2.1 vCPU-hours."]}}